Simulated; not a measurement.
{"formula": "LaNbPO", "space_group": "P4/nmm", "property": "orbital make-up of the electronic states", "method": {"name": "r²SCAN, with Löwdin's projections of the states", "program": "our DFT code", "known_error": "In our tests on 61 crystals, our DFT code and VASP agreed within 0.05 eV on a centre and 1 point on a share nine times in ten, but another choice of orbitals often changes a share by 10 to 60% of itself, and typically moves a centre by 0.1 eV, or by 0.3 for an early metal's d and 0.7 for a metal's p."}, "notes": ["Our DFT code projects the states on free atoms' orbitals, made orthogonal by Löwdin's method, and our own script averages over energy, so counts and shares are approximate.", "A shell's centre is the mean energy of the middle 80% of its filled states, over all its element's atoms, and its marks are the means around their 10% and 90% points. Its count includes its share of the bonds, so a formally empty shell has one too.", "What a shell has below the lowest energy that is counted, as in the 2s bands of N, O and F, is left out, so its count can be short.", "Energies are from the Fermi level, and states are counted down to −12 eV. A shell may have gaps between its marks, so its centre is a mean and needn't be a level. Weight in a distant band can pull a mark far out, and the centre too.", "Densities of states are of both spins, and are converged to about 5%, except beside narrow peaks and in dips. Those at the Fermi level are averaged over about 0.1 eV, so beside a steep edge they take in its tail.", "The rest of the states lies in shells that aren't named, such as most elements' outer s, or in no orbital, as between the atoms. Most metals' empty p shells aren't projected on, so their neighbours' counts and shares take in part of that weight.", "The d shell of La is wide enough to take in part of the neighbours' states, so its weight in the filled states and at the Fermi level can be too high.", "The f shell of La is empty in the free atom, so its count is mixed in from other states, and its weight in the filled states and at the Fermi level depends much on the projection."], "values": {"filled_shells": {"La 5d": {"electrons_per_atom": 1.4, "centre_eV": -3.93, "lower_mark_eV": -5.8, "upper_mark_eV": -1.6}, "La 4f": {"electrons_per_atom": 0.2, "centre_eV": -3.13, "lower_mark_eV": -4.4, "upper_mark_eV": -0.9}, "Nb 4d": {"electrons_per_atom": 4.3, "centre_eV": -2.27, "lower_mark_eV": -5.9, "upper_mark_eV": -0.4}, "P 3p": {"electrons_per_atom": 3.7, "centre_eV": -3.27, "lower_mark_eV": -4.6, "upper_mark_eV": -1.6}, "O 2p": {"electrons_per_atom": 4.6, "centre_eV": -3.73, "lower_mark_eV": -4.6, "upper_mark_eV": -2.7}}, "states_at_the_fermi_level_per_eV_per_atom": 0.47, "mean_states_per_eV_per_atom_in_ranges_from_the_fermi_level": {"−1.5 to 0 eV": 0.44, "−0.3 to 0 eV": 0.41, "0 to 0.3 eV": 0.38, "0 to 1.5 eV": 0.26}, "shares_at_the_fermi_level_percent": {"Nb 4d": 64, "P 3p": 19, "La 5d": 7, "La 4f": 2, "O 2p": 2, "the rest": 6}, "states_at_the_fermi_level_per_eV_per_atom_of_its_element": {"La 5d": 0.12, "La 4f": 0.043, "Nb 4d": 1.2, "P 3p": 0.36, "O 2p": 0.028}}, "structure": {"origin_choice": 2, "cell": {"a": 4.046, "c": 9.265}, "sites": [["La", "2c", 0.25, 0.25, 0.367], ["Nb", "2a", 0.75, 0.25, 0], ["P", "2c", 0.25, 0.25, 0.8289], ["O", "2b", 0.75, 0.25, 0.5]], "relaxed_in": "r²SCAN", "starting_structure": "a calculated one from the Open Quantum Materials Database"}, "ground_state": {"method": "r²SCAN", "program": "our DFT code", "energy_above_hull_meV_per_atom": 65, "magnetic_order": "none"}, "notes_on_the_results": {"notes": ["Within 1.5 eV of the Fermi level the density of states, per eV and atom and averaged over about 0.1 eV, is highest (0.69) at −1.15 eV. It stays above half of that from −1.43 to +0.18 eV. Within 1.5 eV of the Fermi level it is lowest (0.11) at +0.45 eV."]}, "run_times": {"this_property": ["Our DFT code, r²SCAN single point with density of states (8 atoms, 324 k-points, 1,792-point k-mesh for the density of states): 34 s on 4 vCPUs (AMD EPYC)."]}}